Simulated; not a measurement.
{"formula": "AlO(OH)", "space_group": "Pmn2_1", "property": "lattice thermal conductivity", "of": {"temperature_K": 600}, "method": {"name": "the phonons' Boltzmann equation with three-phonon, four-phonon and isotope scattering, and wave-like tunnelling between branches, on forces from r²SCAN", "program": "The DFT code, phono3py 4.13 and FourPhonon 1.3, with our own scripts for the force constants", "known_error": "In our test of r²SCAN near 300 K on 44 crystals that are bonded in three dimensions, it lay typically 13% above single crystals' measured values and 50% above polycrystals', and one in ten was off by a factor of 2. None of those was a metal or a magnet, or held hydrogen."}, "notes": ["The conductivity is a mean over directions, for the perfect lattice as it is at 0 K, whether or not that survives to this temperature.", "The force constants were fitted to the forces in 178 randomly displaced supercells, with Born charges found by perturbation theory with r²SCAN.", "The strongest bonds set the cubic forces' share, which says little of a loosely held atom.", "The carriers' medians are weighted by the heat that each mode carries, and that of the free path needn't be the product of the other two. These medians follow whichever modes still carry the heat, so more scattering can raise them.", "Branches are counted from the lowest at each wavevector.", "The phonons' mesh has 1,215 wavevectors, and a listed mode's share of the heat is that of all its equivalent wavevectors together. The modes nearest Γ also stand for the longer waves that the mesh misses, so their shares, and those of the lowest frequencies, depend on the mesh.", "Tunnelling between branches is in the conductivity, and is left out of the shares of the heat and of the medians.", "The crystal is taken as perfectly ordered, and any mixing of its elements on one kind of site, as in a solid solution, would usually lower the conductivity, and greatly if their masses differ widely.", "Hydrogen's zero-point motion is large, and its effect on the force constants is left out. In our test, r²SCAN gave LiH 1.5 times its measured conductivity, and NaH 3 times a pressed pellet's.", "An element's sites are numbered in the order in which the structure lists them.", "Wavevectors q are in the reciprocal axes of the conventional cell.", "The remaining notes are on the crystal's structure and ground state.", "The measured crystal that matches it was made under high pressure, and may be only metastable at normal pressure.", "A real form can lie above another if it is made at high pressure or temperature. DFT can also misrank two forms, as r²SCAN puts rutile above anatase, and hcp Co above bcc.", "The gap in r²SCAN is typically 20 to 30% too narrow, by our tests."], "values": {"conductivity_W_per_m_K": 13, "conductivity_by_axis_W_per_m_K": {"a": 17, "b": 9.9, "c": 11}, "isotopically_pure_conductivity_W_per_m_K": 13, "conductivity_in_100_nm_grains_W_per_m_K": 11, "conductivity_by_axis_within_one_100_nm_grain_W_per_m_K": {"a": 15, "b": 8.5, "c": 9.2}, "frequency_below_which_heat_is_carried_in_100_nm_grains_cm-1": {"50%": 239, "90%": 479}, "percent_of_heat_by_the_lowest_three_branches_in_100_nm_grains": 64, "lattice_thermal_diffusivity_mm2_per_s": 2.8, "isochoric_heat_capacity_MJ_per_m3_K": 4.44, "heat_carriers": {"median_free_path_nm": 8.1, "median_speed_km_per_s": 5.3, "median_lifetime_ps": 1.5, "percent_of_heat_capacity_that_carries_half_the_heat": 3.5}, "frequency_below_which_heat_is_carried_cm-1": {"50%": 220, "90%": 463}, "percent_of_heat_by_frequency_cm-1": {"0 to 100": 18, "100 to 200": 27, "200 to 300": 26, "300 to 400": 14, "400 to 500": 8, "500 to 600": 4, "over 600": 3}, "percent_of_heat_by_branch": {"1": 24, "2": 22, "3": 21, "4": 8, "5": 5, "6": 3, "7 to 24": 16}, "modes_that_carry_the_most_heat": [{"branch": 3, "at": "q = (1/15, 0, 0)", "equivalent_wavevectors": 2, "frequency_cm-1": 87, "speed_km_per_s": 11, "lifetime_ps": 10, "percent_of_heat": 2.1}, {"branch": 2, "at": "q = (0, 1/9, 1/9)", "equivalent_wavevectors": 4, "frequency_cm-1": 76, "speed_km_per_s": 6.4, "lifetime_ps": 14, "percent_of_heat": 1.8}, {"branch": 1, "at": "q = (1/15, 1/9, 1/9)", "equivalent_wavevectors": 8, "frequency_cm-1": 89, "speed_km_per_s": 6.1, "lifetime_ps": 6.5, "percent_of_heat": 1.4}, {"branch": 3, "at": "q = (1/15, 0, 1/9)", "equivalent_wavevectors": 4, "frequency_cm-1": 114, "speed_km_per_s": 10, "lifetime_ps": 4.2, "percent_of_heat": 1.3}, {"branch": 1, "at": "q = (1/15, 0, 0)", "equivalent_wavevectors": 2, "frequency_cm-1": 48, "speed_km_per_s": 6.1, "lifetime_ps": 20, "percent_of_heat": 1.3}, {"branch": 3, "at": "q = (0, 0, 1/9)", "equivalent_wavevectors": 2, "frequency_cm-1": 82, "speed_km_per_s": 10, "lifetime_ps": 6.2, "percent_of_heat": 1.2}, {"branch": 1, "at": "q = (0, 0, 1/9)", "equivalent_wavevectors": 2, "frequency_cm-1": 47, "speed_km_per_s": 6.0, "lifetime_ps": 18, "percent_of_heat": 1.1}, {"branch": 3, "at": "q = (1/15, 1/9, 1/9)", "equivalent_wavevectors": 8, "frequency_cm-1": 143, "speed_km_per_s": 9.6, "lifetime_ps": 1.9, "percent_of_heat": 1.0}], "heat_capacity_weighted_anharmonic_linewidth_percent_of_frequency": 2.2, "cubic_forces_at_classical_thermal_displacements_percent_of_harmonic": 18, "four_phonon_percent_of_heat_carrying_phonons_scattering": 11, "tunnelling_percent_of_conductivity": 5}, "structure": {"cell": {"a": 2.832, "b": 4.226, "c": 4.715}, "sites": [["Al", "2a", 0, 0.2235, 0], ["O", "2a", 0, 0.0008, 0.3413], ["O", "2a", 0, 0.5009, 0.6454], ["H", "2a", 0, 0.3068, 0.5176]], "relaxed_in": "r²SCAN", "starting_structure": "a measured one from the Crystallography Open Database"}, "measured": ["The measured thermal conductivity of the lattice is 10.9 ± 2.2 W/(m K), at room temperature, by time-domain thermoreflectance, on a polycrystal (Hsieh et al., Geophysical Research Letters, 2020).", "Defects scatter too, so a real sample's value tends to lie below a perfect crystal's."], "ground_state": {"method": "r²SCAN", "program": "dft", "energy_above_hull_meV_per_atom": 26, "magnetic_order": "none"}, "notes_on_the_results": {"notes": ["The conductivity would be 15% higher without four-phonon scattering, and 1% lower in the relaxation-time approximation.", "Our own correction for the longest sound waves, which phono3py's mesh samples poorly, gives 8% of the conductivity.", "The grains' walls are taken to scatter every phonon. The conductivity in grains includes 0.63 W/(m K) of tunnelling, which was calculated again with the walls' scattering added to the modes' widths. The values by axis within one grain include tunnelling.", "Tunnelling isn't calculated again for the mean values without four-phonon scattering and with one isotope of each element, but is held at 0.63 W/(m K).", "By the fitted force constants, the lowest optical mode at Γ is 287 cm⁻¹, moving the atoms mostly along a, with 74% of its kinetic energy on Al and 24% on O (17% on O1); and the lowest mode of the waves that double the cell, at q = (0, 1/2, 0), is 195 cm⁻¹, moving the atoms mostly along a, with 62% of its kinetic energy on Al and 38% on O (35% on O1). A mode can be low because its atoms are heavy, so these shares needn't show which atom is held most loosely.", "A separate calculation of its harmonic spectrum, by frozen waves, found no imaginary mode at its own wavevectors.", "The remaining notes are on the crystal's structure and ground state.", "The crystal lies 26 meV per atom above another structure of this formula, a measured one (COD 9005758) in space group Pnma."]}, "run_times": {"this_property": ["Drawing of randomly displaced supercells: 1 s on 4 vCPUs (AMD EPYC).", "r²SCAN single point, 180 runs: from 6 s (24 atoms, 20 k-points) to 20 s (40 atoms, 15 k-points) on 4 vCPUs (Intel Xeon), summing to 33 min.", "r²SCAN single point, 2 runs (40 atoms, 3×3×3 k-mesh): 6 to 9 s each on 16 vCPUs (Intel Xeon).", "r²SCAN DFPT permittivity and Born charges with their ground state (8 atoms, 144 k-points, further k-points of its own for the field's response): 9 s on 4 vCPUs (Intel Xeon Platinum 8259CL).", "phono3py and FourPhonon, phonon Boltzmann transport with three-phonon scattering and randomly sampled four-phonon processes, after a fit of force constants to given forces (8 atoms, 1,215 three-phonon q-points): 3.3 min on 16 vCPUs (Intel Xeon).", "Together these used 3.2 vCPU-hours."]}}